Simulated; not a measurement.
{"formula": "KCd(CO3)F", "space_group": "P-6c2", "property": "second-order optical susceptibility", "method": {"name": "r²SCAN perturbation theory to third order, for the electrons at low frequency with the ions held", "program": "The DFT code, with our own scripts for the figures over directions", "known_error": "In our tests on 17 crystals with gaps over 1.5 eV in r²SCAN, a main entry was typically 15% from the one measured with infrared light and at worst 3 times it, in NaNO₂, and small entries were far rougher."}, "notes": ["The response has local fields but no excitons, and keeps r²SCAN's own gap, which is about 3.7 eV on its k-mesh, though a mesh can miss the band edges.", "d is half of χ⁽²⁾, in Voigt's notation with x along a and z along c. Symmetry, and Kleinman's at low frequency, gives the entries that aren't listed, and all change sign in the inverted crystal.", "A powder's d is Kurtz and Perry's root mean square over orientations, which ignores phase matching. The largest d is a size, without its sign.", "Miller's ratio is the powder's d over the cube of the mean linear susceptibility.", "A direction in square brackets is a lattice vector's.", "The remaining notes are on the crystal's structure and ground state.", "The gap in r²SCAN is typically 20 to 30% too narrow, by our tests."], "caution": "The crystal's structure or ground state is in some doubt; see the notes after the results.", "values": {"powder_d_pm_per_V": 1.98, "largest_d_with_pump_and_harmonic_polarised_alike_pm_per_V": 2.88, "light_polarised_for_that_d": "along [1 −1 0]", "d_pm_per_V": {"d22": 2.88}, "refractive_indices_for_light_polarised": {"across c": 1.629, "along c": 1.5}, "miller_ratio_pm_per_V": 0.567}, "structure": {"cell": {"a": 5.124, "c": 8.9}, "sites": [["K", "2a", 0, 0, 0], ["Cd", "2d", "1/3", "2/3", 0.25], ["C", "2f", "2/3", "1/3", 0.25], ["O", "6k", 0.3858, 0.1308, 0.25], ["F", "2c", "1/3", "2/3", 0]], "relaxed_in": "r²SCAN", "starting_structure": "a measured one from the Crystallography Open Database"}, "ground_state": {"method": "r²SCAN", "program": "dft", "energy_above_hull_meV_per_atom": 0, "magnetic_order": "none"}, "notes_on_the_results": {"notes": ["The remaining notes are on the crystal's structure and ground state.", "Learned potentials relaxed some other structures of this formula and put them higher, and DFT didn't calculate them, so one may still be lower."]}, "run_times": {"this_property": ["r²SCAN DFPT Raman tensors and χ⁽²⁾ with their ground state (14 atoms, 18 k-points, 75-point k-mesh for the density and further k-points of its own for the field's response): 23 s on 16 vCPUs (AMD EPYC)."]}}